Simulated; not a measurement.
{"material": "amorphous Ge₁₆Se₅₄S₃₀", "nominal_atomic_percent": {"Ge": 16.0, "S": 30.0, "Se": 54.0}, "how_its_cells_were_made": "A learned potential (a NEP) cooled 6 melts of about 100 atoms (starting temperature 1200 K) at 0.7 K/ps, under 0.3 GPa, and another, PET-MAD, annealed them. VASP, in r²SCAN+rVV10 without spin, then relaxed each glass's atoms and volume at 0 K. The melts were cooled under a load, which was chosen to bring six trial glasses near their measured densities. So fast a quench leaves more disorder than a real glass has, and the composition may really crystallise or unmix.", "cell": "Number 5 of 6. One cell's values scatter about the glass's.", "atoms_in_the_cell": {"Ge": 16, "S": 30, "Se": 54}, "structure": {"method": "A learned potential's quench, last relaxed in r²SCAN+rVV10 by our DFT code.", "cubic_cell_side_angstrom": 14.521, "positions_angstrom": {"Ge": [[7.74, 14.06, 5.5], [1.41, 7.33, 0.55], [2.18, 12.18, 7.6], [2.4, 6.22, 11.85], [2.6, 5.1, 4.3], [12.42, 2.35, 10.15], [10.79, 6.78, 5.59], [4.82, 12.23, 5.41], [3.11, 10.5, 14.09], [0.85, 0.77, 8.78], [5.9, 7.14, 12.1], [0.95, 4.13, 9.72], [5.93, 5.37, 3.76], [9.51, 4.03, 11.15], [2.44, 11.84, 11.18], [10.89, 5.24, 8.52]], "S": [[0.74, 12.3, 1.07], [6.73, 8.78, 8.8], [10.88, 5.72, 10.69], [1.07, 2.84, 7.92], [8.9, 11.94, 1.58], [1.12, 11.47, 9.42], [11.9, 6.93, 7.52], [9.85, 0.03, 8.21], [11.59, 10.88, 9.14], [1.3, 0.51, 2.84], [2.18, 1.82, 4.1], [11.9, 3.26, 8.17], [6.8, 8.07, 13.97], [9.68, 11.32, 9.55], [3.87, 7.84, 11.51], [2.93, 4.36, 10.76], [10.83, 1.1, 5.25], [12.24, 4.96, 3.17], [0.26, 10.6, 2.2], [2.05, 5.5, 13.94], [4.06, 4.91, 2.61], [0.49, 6.17, 8.94], [8.37, 3.34, 9.38], [2.79, 12.32, 0.88], [0.4, 6.74, 2.47], [1.51, 10.38, 12.58], [11.43, 11.34, 12.56], [11.3, 5.9, 1.64], [11.92, 13.45, 0.98], [11.72, 8.16, 4.13]], "Se": [[9.66, 9.91, 0.79], [4.71, 11.27, 10.78], [7.55, 2.78, 1.69], [13.16, 9.69, 1.12], [2.78, 11.72, 4.3], [8.6, 8.97, 7.72], [6.05, 4.8, 11.91], [2.04, 13.99, 12.09], [8.5, 7.39, 5.91], [6.35, 13.75, 13.4], [1.41, 1.38, 0.77], [1.63, 7.27, 4.2], [4.53, 12.45, 7.78], [7.65, 6.48, 0.75], [8.14, 4.62, 13.0], [2.76, 0.62, 10.21], [9.22, 0.4, 3.86], [14.01, 8.14, 13.96], [7.5, 8.41, 10.88], [11.53, 11.66, 3.75], [0.8, 3.58, 4.15], [4.71, 1.25, 1.47], [14.06, 3.44, 11.45], [8.57, 5.02, 7.92], [0.38, 7.14, 10.93], [9.89, 2.59, 1.43], [10.67, 4.59, 4.71], [9.72, 13.47, 0.33], [10.92, 4.25, 0.13], [1.17, 14.13, 6.73], [12.9, 14.48, 13.85], [3.63, 4.59, 6.36], [4.72, 2.1, 13.84], [6.04, 13.72, 1.18], [12.69, 0.28, 4.49], [13.7, 1.96, 0.33], [1.84, 10.44, 6.04], [6.95, 1.54, 13.24], [3.33, 8.63, 0.99], [7.24, 3.4, 3.96], [13.06, 12.64, 5.34], [12.48, 10.11, 11.16], [13.22, 0.17, 9.61], [7.9, 0.83, 7.48], [7.09, 7.27, 2.9], [9.6, 13.51, 10.12], [5.26, 10.83, 13.06], [9.49, 10.24, 13.04], [10.4, 9.95, 4.74], [5.43, 6.07, 5.99], [6.56, 10.71, 4.86], [10.68, 2.05, 11.77], [8.06, 11.82, 6.28], [5.54, 14.37, 4.63]]}}, "density": {"method": "The volume that VASP's r²SCAN+rVV10 gave after the learned potential's quench.", "known_error": "It was about 4% under the measured density in 32 chalcogenide glasses and films.", "g_per_cm3": 3.46}, "thermal_conductivity": {"method": "Calculated by the harmonic theory of Allen and Feldman, in r²SCAN+rVV10 without spin, by our plane-wave PAW DFT code. That relaxed the cell's atoms again at its volume, to 0.003 eV/Å, and found its force constants by perturbation theory, at 300 eV and Γ. They were interpolated to 4×4×4 wavevectors, with the long-ranged forces of the Born charges. A mode's diffusivity sums its couplings to the others by the heat flux, and we gave that sum's delta function a Gaussian's standard deviation of 0.45 meV, which is four spacings of the lower half of the modes. The modes have Bose–Einstein statistics, and the structure is frozen at every temperature. Anharmonicity, the long free paths of sound waves, any electrons' heat and a film's interfaces are left out.", "known_error": "It usually reads low, and it failed its check on changes. For about 35 chalcogenide glasses and films at room temperature, it gave a median of about 0.75 of the measured value, and 0.6 to 1.15 for eight in ten. Most bulk selenides read about 0.7, as did Ge₂Sb₂Te₅, the best-measured film, while one laboratory's films and two Te-rich glasses mostly read high. It followed the changes among bulk Ge–Ga–Se glasses, but among like tellurides it did worse than assuming none. Other temperatures are unchecked, and many such glasses soften or crystallise below 600 K.", "at_300_k_w_per_m_k": 0.114, "along_x_y_and_z_at_300_k_w_per_m_k": [0.114, 0.115, 0.114], "by_temperature_w_per_m_k": {"100 K": 0.104, "150 K": 0.11, "200 K": 0.112, "250 K": 0.114, "300 K": 0.114, "400 K": 0.115, "500 K": 0.116, "600 K": 0.116}}, "dielectric_response": {"method": "Perturbation theory in r²SCAN+rVV10 by our DFT code, on one shifted k-point, with the ions' part from the harmonic modes at Γ. One soft mode can dominate that part in a cell.", "known_error": "These weren't checked against measurements, and defect levels in a quenched cell's gap can inflate them. In 99 chalcogenide cells the electronic constant was a median 6% above that of a method in VASP, and the static one 9%.", "electronic_dielectric_constant": 5.59, "static_dielectric_constant": 6.99, "mean_born_charges_e": {"Ge": 2.43, "S": -0.69, "Se": -0.34}}, "run_times": ["r²SCAN+rVV10 relaxation, perturbation theory with a field and Allen–Feldman sums in our DFT code (100 atoms): 890 s on 16 vCPUs (AMD EPYC)."]}